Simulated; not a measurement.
{"formula": "TbCuIn", "space_group": "P-62m", "property": "optical response and colour of a metal", "method": {"name": "r²SCAN", "program": "our DFT code", "known_error": "In our tests on 21 metals, its reflectance near 633 nm missed the measured one by 4 percentage points in the median, but by 19 to 28 in copper, TiN and AuAl₂, and in an earlier test by 38 in VN."}, "notes": ["The spectrum is that of independent particles, without local fields or spin–orbit coupling. The free electrons' damping isn't calculated, but taken as 0.1 eV. The transitions between bands are smeared by 0.1 eV, and their lifetimes, which would smooth peaks and dips, are left out.", "A reflectance is a flat surface's at normal incidence, and the colour is that of its mirror reflection in daylight. They and ε are means over polarisations. The film is free-standing and has that mean ε, and the sunlight is AM1.5G. The sphere is far smaller than the wavelength, and a value for a range is a mean over photon energy. The dip is the lowest clear local minimum from 390 to 750 nm, and its place is only rough.", "r²SCAN puts the filled d bands of Cu too high, so any transitions from them begin too low, in a true metal by some tenths of an eV. The 4f electrons of Tb are held in the core, so every transition from or to them is missing.", "The lowest plasmon is taken as the first energy at which ε₁ rises through zero with an ε₂ under 2, or under 5 if that zero is sharp. The strongest peak of energy loss can lie far higher. Over 8 eV ε₁ often grazes zero, so the plasmon can be many eV wide, and another zero could have counted. Its energy hasn't been tested against measurement.", "The remaining notes are on the crystal's structure and ground state.", "Tb is calculated as trivalent, with its 4f electrons held in the core, so their moment and levels are left out. Its PAW file is pslibrary's, regenerated with an added f projector that was set by agreement with VASP."], "structure": {"cell": {"a": 7.491, "c": 3.876}, "sites": [["Tb", "3f", 0.4105, 0, 0], ["Cu", "1a", 0, 0, 0], ["Cu", "2d", "1/3", "2/3", 0.5], ["In", "3g", 0.7456, 0, 0.5]], "relaxed_in": "r²SCAN", "starting_structure": "a calculated one from the Materials Project"}, "values": {"unscreened_plasma_energy_of_free_electrons_eV": 3.63, "least_unscreened_plasma_energy_over_polarisations_eV": 2.44, "polarisation_of_plasmon_and_onset": "along c", "lowest_plasmon_eV": 13.29, "interband_onset_eV": null, "reflectance_percent": {"450 nm": 49, "550 nm": 53, "633 nm": 52, "650 nm": 53}, "permittivity_at_633_nm": {"ε1": 0.86, "ε2": 17}, "dip_in_reflectance": {"wavelength_nm": 420, "reflectance_percent": 43}, "interband_ε2": {"0.5 eV": 30, "0.75 eV": 43, "1 eV": 34, "1.25 eV": 30, "1.5 eV": 29, "2 eV": 17, "3 eV": 13, "5 eV": 6.6}, "colour_CIELAB": {"L*": 77, "a*": -1, "b*": 3, "C*": 4}, "sunlight_absorbed_by_an_opaque_piece_percent": 43, "daylight_through_a_10_nm_film_percent": 25, "width_of_hyperbolic_range_eV": 0.0, "absorption_of_a_small_sphere_in_water_um2_per_um3": {"400 to 700 nm": 16, "700 to 1350 nm": 5.0}, "mean_interband_ε2_from_800_to_2500_nm": 34}, "ground_state": {"method": "r²SCAN", "program": "our DFT code", "energy_above_hull_meV_per_atom": 0, "magnetic_order_without_4f_moments": "none"}, "notes_on_the_results": {"notes": ["The free electrons' plasma energy is 3.63 eV (2.4 across c and 5.2 along c). The plasmon is given for light polarised along c, where the crystal conducts best. That polarisation's ε₁ first rises through zero at 1.23 eV, but with an ε₂ of 22 that is too damped to count as a plasmon. The lowest zero that is sharp, or has little loss, is the plasmon at 13.29 eV.", "Up to 8 eV, the mean ε₂ of the transitions between bands has local peaks of 44 at 0.7 eV and 17 at 3.3 eV. For light polarised along c, the ε₂ of the transitions between bands is already over 1 at 0.3 eV, the lowest energy that is looked at, so no onset is given. A clear window, in which it stays under 1 just above the plasmon, is looked for only where the plasmon lies under 5 eV.", "At 633 nm, by axis, ε is 3.8 + 18i across c and −5.0 + 14i along c. Depending on the polarisation, it reflects 49% across c and 56% along c, a contrast of 7 points.", "Between 0.5 and 5 eV, a small sphere of it in water absorbs with its most prominent peak at 2.84 eV, where its cross-section for each volume is 24 μm² per μm³ and ε is −0.78 + 11i for the polarisation that absorbs most. By 5 eV that cross-section has risen further, to 81. The sphere's plasmon needs ε₁ near −3.5 and a small ε₂.", "From 0.3 eV, the lowest energy that is looked at, to 1.22 eV, ε₁ is negative for one polarisation and positive for another, and that is the widest of several such stretches. But to count as hyperbolic it has to be larger in size than ε₂ in both, and no such range is 0.05 eV wide. Within that stretch it comes nearest at 0.46 eV, where ε is 36 + 41i across c and −99 + 35i along c."]}, "run_times": {"this_property": ["Our DFT code, r²SCAN single point with independent-particle optics (9 atoms, 396 k-points, 69 empty bands): 80 min on 4 vCPUs (AMD EPYC)."]}}